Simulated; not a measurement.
{"reaction": "PH2(OEt) → PH3 + MeCHO", "what": "β-Hydride elimination from OEt in ethoxyphosphine, in the gas", "ligands": {"OEt": "ethoxo"}, "about": "Each species is calculated as one uncharged molecule in vacuum, in its lowest form found, whatever its form in a real solid, liquid or vapour. Molecules are chosen to fill series, and some have never been made.", "series": ["β-Hydride elimination from OEt in MH2(OEt), in the gas", "β-Hydride elimination from X in PH2X, in the gas"], "method": {"program": "The DFT code, in Gaussian basis sets, with all electrons and scalar relativity (X2C).", "structures": "Shapes, conformers and spins were searched with the learned potential OrbMol-v2. The lowest few of each spin were then relaxed in PBE0-D3(BJ), which also gave the harmonic vibrations. That used x2c-TZVPPall on C and H, and the energies' basis on other atoms.", "energies": "Single points on those structures, each with a search for lower electronic states, in x2c-TZVPPall (quadruple zeta from K on) with added diffuse functions, and with no counterpoise correction. Open shells are unrestricted, and so is a singlet where that lowers it. Each species has the spin that is lowest in ωB97M-V, which is the main method. ωB97M(2) is a double hybrid.", "CCSD(T)": "On restricted Hartree–Fock orbitals, in x2c-TZVPPall, plus MP2's change on going to x2c-QZVPPall with added diffuse functions. Hf to Hg instead have cc-pwCVTZ-PP and cc-pwCVQZ-PP, with core potentials. The valence is correlated, with any shells just under it, and the rest is frozen. It isn't extrapolated to a complete basis.", "thermal_terms": "An ideal gas at 1 bar, of rigid rotors with PBE0-D3(BJ)'s unscaled harmonic vibrations. The entropy of modes under about 100 cm⁻¹ is damped by Grimme's formula. Only one conformer counts, so entropies and free energies of floppy molecules are rough. All the methods share these terms, and the spin–orbit shift.", "charges_and_bond_orders": "Intrinsic charges and spin populations come from the DFT code's own form of intrinsic atomic orbitals, and bond orders are Wiberg–Mayer indices in similar orbitals.", "spin_orbit_coupling": "Only degenerate radicals' first-order lowering is counted, from their PBE0 orbitals, or for a free atom from the DFT code's built-in PBE atom."}, "check_against_measurements": "This kind of step is unchecked, as the check had no such case. On 16 measured enthalpies of reductive elimination (of H2, CH4, SiH4 or a halogen, mostly from groups 13 and 14), ωB97M-V is off by a mean of 11 kJ/mol (3.7%), and passes the marks that were set beforehand.", "check_of_the_search": "Of 139 random reactions that were searched again, with 2.5 times the effort and other random starts, 0 of 263 species and 2 of 32 saddles came out over 4 kJ/mol lower. The largest fall in a barrier was 41 kJ/mol (13%). The reaction enthalpies moved by a mean of 0.1 kJ/mol (0.04%). That leaves out 1 whose repeat hadn't ended.", "products_less_reactants": {"enthalpy_at_298_K_kJ_per_mol": {"ωB97M-V": 60.9, "PBE0-D3(BJ)": 63.2, "r²SCAN-D4": 57.4, "ωB97M(2)": 59.9, "CCSD(T)": 58.8}, "agreement": "The 5 values agree on its sign. They span 6 kJ/mol, or 10% of ωB97M-V's.", "its_parts_kJ_per_mol": {"ωB97M-V electronic energy": 79.2, "spin–orbit shift": 0.0, "PBE0-D3(BJ) zero-point energy": -23.4, "heating to 298 K": 5.1}, "PBE0-D3(BJ)_entropy_at_298_K_J_per_mol_K": 160, "ωB97M-V_Gibbs_energy_at_1_bar_kJ_per_mol": {"298 K": 13, "500 K": -20, "700 K": -52}, "D3(BJ)_dispersion's_part_of_PBE0's_value_kJ_per_mol": 6.8}, "barrier": {"path": "One step, in the reactant's spin, in which a hydrogen moves from the ligand's β carbon to the centre, through a four-membered ring. No other mechanism was searched, and one may be faster.", "search": "It's the lowest found in 16 tries with the learned potential OrbMol-v2, refined in PBE0-D3(BJ). It was followed downhill to both sides in PBE0-D3(BJ) too.", "check_against_measurements": "This reaction counts as unchecked, as the check had too few cases like it. A check on 9 measured activation energies (of β-hydride elimination from alkyls of B, Al and Ga, and of the decay of SiH4, Si2H6 and GeH4) missed its marks, as only 5 gave a saddle in PBE0. With ωB97M-V added for such saddles, 9 of the same cases give one, and ωB97M-V is off by a mean of 10 kJ/mol (6.3%), and most on Si2H6, whose saddle lies under its products. Its changes between like molecules are 83% off, and too few are clear for a verdict.", "from_the_separate_reactants_to_the_saddle_without_tunnelling": {"enthalpy_at_298_K_kJ_per_mol": {"ωB97M-V": 321.2, "PBE0-D3(BJ)": 307.8, "r²SCAN-D4": 304.7, "ωB97M(2)": 326.2, "CCSD(T)": 327.2}, "agreement": "The 5 values agree on its sign. They span 23 kJ/mol, or 7% of ωB97M-V's.", "its_parts_kJ_per_mol": {"ωB97M-V electronic energy": 336.9, "spin–orbit shift": 0.0, "PBE0-D3(BJ) zero-point energy": -14.9, "heating to 298 K": -0.8}, "PBE0-D3(BJ)_entropy_at_298_K_J_per_mol_K": 0, "ωB97M-V_Gibbs_energy_at_1_bar_kJ_per_mol": {"298 K": 321, "500 K": 321, "700 K": 320}, "D3(BJ)_dispersion's_part_of_PBE0's_value_kJ_per_mol": -1.6}, "saddle_in_PBE0-D3(BJ)": {"imaginary_wavenumber_cm⁻¹": 1032, "breaking": [{"bond": "C–H", "length_Å": 1.307, "order": 0.47}, {"bond": "P–O", "length_Å": 1.996, "order": 0.24}], "forming": [{"bond": "P–H", "length_Å": 1.595, "order": 0.36}], "moving_hydrogen's_intrinsic_charge_e": 0.05, "centre's_intrinsic_charge_e": 0.51, "atoms_Å": "P 0.000 0.000 0.000; H -1.194 0.543 -0.694; H -0.893 -0.777 0.776; C -0.252 -2.875 -1.357; C 0.731 -1.772 -1.072; O 1.174 -1.606 0.164; H 0.315 -3.810 -1.322; H -0.702 -2.784 -2.347; H -1.028 -2.917 -0.595; H 0.115 -0.679 -1.438; H 1.473 -1.656 -1.885"}}, "rates": {"method": "Transition-state theory for this one path, with no tunnelling or recrossing. It's capped where the step or its reverse would outrun the collisions of hard spheres 5 Å across. It's the forward rate alone, in the high-pressure limit, so a small molecule at a reactor's pressure can be far slower, and a surface far faster. The rates aren't checked against measurements, and an error of 10 kJ/mol changes one 8-fold at 300 °C. The methods share their entropies, whose error can be tenfold too, and isn't in the spread.", "200 °C": {"log10_of_the_rate_per_s": {"ωB97M-V": -22.4, "PBE0-D3(BJ)": -20.9, "r²SCAN-D4": -20.6, "ωB97M(2)": -23.0, "CCSD(T)": -23.1}, "spread_across_methods_in_powers_of_ten": 2.5, "in_ωB97M-V": {"set_by": "the saddle", "ΔH_kJ_per_mol": 321, "log10_of_the_prefactor_of_exp(−ΔH/RT)_per_s": 13.0}}, "300 °C": {"log10_of_the_rate_per_s": {"ωB97M-V": -16.1, "PBE0-D3(BJ)": -14.9, "r²SCAN-D4": -14.6, "ωB97M(2)": -16.6, "CCSD(T)": -16.7}, "spread_across_methods_in_powers_of_ten": 2.1, "in_ωB97M-V": {"set_by": "the saddle", "ΔH_kJ_per_mol": 321, "log10_of_the_prefactor_of_exp(−ΔH/RT)_per_s": 13.1}}, "400 °C": {"log10_of_the_rate_per_s": {"ωB97M-V": -11.7, "PBE0-D3(BJ)": -10.7, "r²SCAN-D4": -10.4, "ωB97M(2)": -12.1, "CCSD(T)": -12.2}, "spread_across_methods_in_powers_of_ten": 1.7, "in_ωB97M-V": {"set_by": "the saddle", "ΔH_kJ_per_mol": 321, "log10_of_the_prefactor_of_exp(−ΔH/RT)_per_s": 13.2}}}, "species": [{"species": "PH2(OEt)", "name": "ethoxyphosphine", "formula": "C2H7OP", "spin": "singlet", "starts_relaxed": {"by the learned potential": 32, "by DFT, until clearly higher": 2}, "in_PBE0-D3(BJ)": {"bonds_to_the_centre": [{"ligand": "H", "count": 2, "distances_Å": {"P–H": 1.433}, "bond_order": 0.94, "relaxed_force_constant_N_per_m": 305, "ligand's_intrinsic_charge_e": -0.05}, {"ligand": "OEt", "count": 1, "distances_Å": {"P–O": 1.634}, "bond_order": 0.87, "relaxed_force_constant_N_per_m": 440, "ligand's_intrinsic_charge_e": -0.38}], "angles_degrees": {"H–P–H": [91], "H–P–O": [100]}, "centre's_charge_e": {"intrinsic": 0.49, "Bader": 1.81}, "dipole_moment_D": 1.9, "highest_filled_level_eV": -7.44, "orbital_gap_eV": 7.11, "zero_point_energy_kJ_per_mol": 232.0, "entropy_at_298_K_J_per_mol_K": 313, "strongest_harmonic_infrared_bands_[cm⁻¹,km/mol]": [[772, 51], [954, 103], [1109, 144], [1137, 50], [2309, 202]], "atoms_Å": "P 0.000 0.000 0.000; H 1.020 -0.674 -0.747; H -0.489 0.633 -1.189; C -2.456 -3.026 -0.560; C -1.441 -1.993 -0.973; O -1.091 -1.206 0.157; H -2.049 -3.678 0.214; H -2.736 -3.640 -1.418; H -3.355 -2.547 -0.169; H -1.841 -1.336 -1.755; H -0.535 -2.466 -1.372"}}, {"species": "PH3", "name": "phosphine", "formula": "H3P", "spin": "singlet", "starts_relaxed": {"by the learned potential": 16, "by DFT, until clearly higher": 3}, "in_PBE0-D3(BJ)": {"bonds_to_the_centre": [{"ligand": "H", "count": 3, "distances_Å": {"P–H": 1.419}, "bond_order": 1.0, "relaxed_force_constant_N_per_m": 334, "ligand's_intrinsic_charge_e": 0.01}], "angles_degrees": {"H–P–H": [93]}, "centre's_charge_e": {"intrinsic": -0.03, "Bader": 1.5}, "dipole_moment_D": 0.63, "highest_filled_level_eV": -7.89, "orbital_gap_eV": 7.65, "zero_point_energy_kJ_per_mol": 62.8, "entropy_at_298_K_J_per_mol_K": 210, "strongest_harmonic_infrared_bands_[cm⁻¹,km/mol]": [[1002, 17], [1131, 22], [2407, 29], [2418, 100]], "atoms_Å": "P 0.000 0.000 0.000; H 1.240 -0.593 -0.353; H 0.581 1.280 0.195; H 0.134 -0.353 1.368"}}, {"species": "MeCHO", "name": "acetaldehyde", "formula": "C2H4O", "smiles": "CC=O", "spin": "singlet"}], "run_times": ["search over shapes, conformers and spins, with the learned potential OrbMol-v2, 3 runs (4 to 11 atoms): 12 to 28 s each on 4 vCPUs (AMD EPYC).", "PBE0-D3(BJ) relaxations and vibrations, in the DFT code, 3 runs (4 to 11 atoms): 8 to 64 s each on 4 vCPUs (AMD EPYC).", "single points in four functionals, with PBE0's charges and bond orders, in the DFT code, 4 runs (4 to 11 atoms): 10 to 59 s each on 4 vCPUs (AMD EPYC).", "CCSD(T) in a triple-zeta basis, and MP2 in a quadruple-zeta one, in the DFT code, 2 runs (11 atoms): 28 to 30 s each on 8 vCPUs (AMD EPYC).", "CCSD(T) in a triple-zeta basis, and MP2 in a quadruple-zeta one, in the DFT code, 2 runs (4 to 7 atoms): 3 to 10 s each on 4 vCPUs (AMD EPYC).", "search for the saddle point, with the learned potential OrbMol-v2 (11 atoms): 80 s on 4 vCPUs (AMD EPYC).", "PBE0-D3(BJ) saddle search and vibrations, in the DFT code (11 atoms): 108 s on 4 vCPUs (AMD EPYC)."]}